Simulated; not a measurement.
{"material": "amorphous Ta₄₃Ti₃₃Si₂₄ oxide", "family": "amorphous high-κ oxides", "design": {"base": "Ta", "second": "Ti", "second_percent": 33, "third": "Si", "third_percent": 24, "fourth": null, "fourth_percent": 0, "nitrogen": 0}, "nominal_atomic_percent": {"O": 68.9, "Si": 7.47, "Ta": 13.37, "Ti": 10.26}, "method": "One cell of this glass, which learned potentials quenched from the melt and DFT then relaxed. One cell's values scatter about the glass's. Springs kept the hot anions from pairing. So fast a quench leaves more disorder than a real glass has, and the composition may really crystallise or unmix. VASP then calculated the cells in r²SCAN+rVV10 at one k-point, without spin. A cell counts as relaxed if no force is over 0.15 eV/Å. A learned potential proposes how the ions follow a strain or a field, and directions in which it slides are pinned. That can leave one cell's modulus a fifth too high. The moduli are Voigt's averages, an upper bound. Neighbours are counted within 1.32 times the cation's usual distance to its three nearest anions, and their means are over the cations. The mean bond length averages each kind of bond's median. The formation energy is from the elements' crystals and molecules, whose runs had their own cutoff and k-meshes, with no correction. The electrons' responses are plain r²SCAN's. The spectrum is of independent electrons on a finer mesh, with the empty bands raised by HSE06's shift. Tauc's line is fitted where α is 30,000 to 200,000 per cm, and no gap is given where it ends well below the cells' lowest transitions. The index is at 633 nm, from ε∞ in a finite field, with that spectrum's dispersion.", "check_against_measurements": {"summary": "Against measurements on dense films and bulk glasses of oxides and oxynitrides, this method's mean error, and its root-mean-square error in a change, were: density 1% low and 5% (45 cases); Young's modulus 18% low and 21% (29 cases); index 1% high and 3% (34 cases); dielectric constant κ 3% low and 37% (76 cases); Tauc gap 13% low and 23% (31 cases, and 1 with no value). Over amorphous materials of all sorts, they were 1% high and 2% for 50 bond lengths, and 1% high and 13% for 53 coordination numbers. No formation energy or thermal conductivity was compared.", "properties": {"density": {"bar": "met", "least_change_taken_as_resolved": "12%"}, "Young's modulus": {"bar": "missed, with an error in a change of 21% (23% among films), against a bar of 11% and 64% for predicting no change", "least_change_taken_as_resolved": "26%"}, "refractive index": {"bar": "missed, with an error in a change of 4.1% among films, against a bar of 3.5% and 19% for predicting no change", "least_change_taken_as_resolved": "7%"}, "dielectric constant κ": {"bar": "missed, with an error in a change of 37% (45% among films), against a bar of 15% and 90% for predicting no change", "least_change_taken_as_resolved": "57%"}, "Tauc gap": {"bar": "missed, with an error in a change of 23%, against a bar of 9% and 39% for predicting no change", "least_change_taken_as_resolved": "26%"}, "mean bond length": {"bar": "missed, with an error in a change of 2.7% among films, against a bar of 2% and 22% for predicting no change", "least_change_taken_as_resolved": "4%"}, "mean coordination number": {"bar": "missed, with an error in a change of 13% (15% among films), against a bar of 10% and 69% for predicting no change", "least_change_taken_as_resolved": "17%"}}}, "atoms_in_the_cell": {"O": 66, "Si": 8, "Ta": 12, "Ti": 10}, "density_g_per_cm3": 5.052, "youngs_modulus_gpa": 74.164, "mean_coordination": 4.833, "mean_bond_length_angstrom": 1.837, "formation_energy_ev_per_atom": -3.069, "static_dielectric_constant": 13.131, "refractive_index": 1.996, "tauc_gap_ev": 4.495, "bulk_modulus_gpa": 47.399, "shear_modulus_gpa": 29.924, "electronic_dielectric_constant": 3.826, "hse06_gap_between_levels_at_gamma_ev": 4.573, "failures": [], "structure_from_the_learned_potential": {"cubic_cell_side_angstrom": 10.915, "positions_angstrom": {"O": [[2.986, 3.739, 2.705], [4.348, 9.437, 4.758], [5.738, 10.42, 6.982], [0.148, 0.623, 1.92], [10.681, 7.704, 10.327], [0.703, 5.38, 0.455], [0.724, 1.93, 10.63], [4.935, 4.209, 4.666], [6.961, 10.817, 1.026], [2.196, 7.677, 3.166], [6.448, 0.024, 4.225], [9.315, 5.981, 1.322], [7.782, 6.208, 9.624], [3.445, 3.491, 6.637], [9.076, 1.446, 0.286], [9.154, 3.422, 8.07], [2.336, 3.734, 9.032], [1.822, 8.014, 5.636], [9.586, 1.804, 3.851], [8.38, 5.995, 6.961], [0.1, 10.855, 7.826], [2.682, 5.849, 7.51], [6.876, 2.703, 5.182], [7.264, 2.22, 2.66], [7.991, 0.03, 8.619], [1.305, 2.701, 4.461], [5.762, 2.081, 7.709], [7.573, 3.789, 0.282], [6.627, 6.471, 1.364], [5.938, 4.863, 7.304], [10.573, 6.594, 5.657], [6.885, 8.114, 7.58], [8.645, 8.883, 0.592], [10.908, 8.939, 1.801], [9.266, 8.984, 6.527], [4.914, 0.83, 2.094], [9.68, 4.116, 5.321], [8.662, 0.68, 6.022], [4.388, 7.733, 6.841], [4.269, 8.979, 1.189], [2.381, 5.291, 4.913], [5.345, 10.102, 9.633], [2.296, 10.72, 6.005], [0.29, 5.427, 3.229], [4.999, 6.794, 9.232], [8.783, 7.407, 3.801], [6.829, 8.798, 2.536], [2.139, 6.835, 9.85], [3.593, 3.294, 0.254], [2.762, 10.602, 3.224], [6.795, 7.668, 5.172], [10.257, 3.589, 1.985], [2.701, 1.16, 8.503], [5.995, 1.532, 10.415], [4.952, 6.995, 3.388], [2.612, 9.088, 8.434], [0.31, 9.943, 4.197], [3.612, 5.856, 1.262], [7.389, 5.156, 3.593], [10.623, 10.36, 10.546], [10.811, 5.664, 8.783], [5.425, 3.994, 1.957], [8.916, 10.372, 2.831], [3.257, 0.582, 0.048], [4.074, 1.807, 4.741], [0.863, 3.987, 6.903]], "Si": [[7.861, 9.699, 1.746], [10.598, 0.89, 0.388], [0.617, 6.346, 10.05], [10.248, 8.924, 0.317], [10.595, 10.221, 2.771], [3.907, 4.278, 1.475], [10.64, 5.151, 1.716], [2.3, 4.281, 7.533]], "Ta": [[6.622, 6.444, 8.204], [3.037, 3.538, 4.565], [3.353, 7.325, 8.447], [2.5, 2.158, 10.099], [4.851, 10.617, 0.458], [7.335, 1.988, 0.709], [6.875, 7.039, 3.252], [10.567, 3.367, 3.907], [7.826, 1.241, 4.465], [9.992, 4.701, 7.263], [4.452, 0.245, 3.801], [8.856, 7.391, 5.682]], "Ti": [[1.287, 6.662, 4.571], [1.911, 10.626, 7.733], [6.32, 3.773, 3.521], [5.551, 8.821, 6.105], [7.81, 5.595, 0.419], [6.207, 0.383, 8.485], [2.097, 9.538, 4.64], [3.71, 7.436, 2.173], [5.44, 3.334, 6.535], [9.288, 10.602, 7.39]]}}, "structure_relaxed_by_dft": {"cubic_cell_side_angstrom": 10.891, "positions_angstrom": {"O": [[2.971, 3.739, 2.718], [4.288, 9.366, 4.836], [5.774, 10.343, 7.021], [0.153, 0.612, 1.881], [10.606, 7.708, 10.207], [0.651, 5.44, 0.48], [0.726, 1.936, 10.564], [4.915, 4.176, 4.655], [6.904, 10.823, 1.036], [2.193, 7.67, 3.257], [6.403, 10.845, 4.245], [9.22, 6.045, 1.324], [7.599, 6.243, 9.535], [3.443, 3.489, 6.628], [9.048, 1.451, 0.288], [9.136, 3.301, 8.005], [2.319, 3.759, 9.013], [1.79, 7.99, 5.698], [9.558, 1.762, 3.835], [8.311, 5.893, 6.941], [0.169, 0.111, 7.824], [2.725, 5.862, 7.481], [6.852, 2.656, 5.175], [7.236, 2.184, 2.657], [8.019, 0.032, 8.637], [1.285, 2.652, 4.439], [5.754, 2.043, 7.676], [7.57, 3.813, 0.266], [6.556, 6.427, 1.356], [5.92, 4.841, 7.321], [10.49, 6.568, 5.755], [7.254, 8.09, 7.382], [8.593, 8.914, 0.5], [10.852, 8.904, 1.732], [9.515, 9.019, 6.572], [4.864, 0.836, 2.117], [9.64, 4.074, 5.294], [8.615, 0.616, 6.008], [4.766, 7.512, 6.989], [4.261, 8.946, 1.249], [2.32, 5.273, 4.926], [5.385, 10.055, 9.652], [2.274, 10.732, 5.93], [0.238, 5.452, 3.238], [4.975, 6.837, 9.348], [8.771, 7.378, 3.919], [6.844, 8.733, 2.479], [2.094, 6.854, 9.801], [3.568, 3.29, 0.256], [2.765, 10.496, 3.205], [6.778, 7.719, 5.101], [10.174, 3.622, 1.967], [2.804, 1.197, 8.428], [5.976, 1.553, 10.361], [4.991, 6.966, 3.415], [2.723, 9.1, 8.289], [0.289, 9.88, 4.148], [3.587, 5.851, 1.295], [7.39, 5.095, 3.583], [10.603, 10.355, 10.461], [10.742, 5.596, 8.776], [5.411, 3.945, 1.93], [8.883, 10.345, 2.79], [3.238, 0.555, 0.017], [4.042, 1.787, 4.735], [0.865, 4.011, 6.858]], "Si": [[7.825, 9.688, 1.695], [10.575, 0.903, 0.349], [0.569, 6.336, 10.006], [10.198, 8.92, 0.241], [10.559, 10.182, 2.719], [3.887, 4.27, 1.482], [10.544, 5.199, 1.728], [2.294, 4.3, 7.509]], "Ta": [[6.47, 6.537, 8.076], [2.991, 3.528, 4.579], [3.362, 7.32, 8.472], [2.512, 2.159, 10.047], [4.825, 10.572, 0.487], [7.306, 2.016, 0.695], [6.949, 6.988, 3.226], [10.526, 3.343, 3.877], [7.806, 1.19, 4.444], [9.925, 4.648, 7.234], [4.428, 0.219, 3.821], [8.747, 7.46, 5.853]], "Ti": [[1.175, 6.633, 4.655], [1.961, 10.67, 7.662], [6.295, 3.733, 3.509], [5.575, 8.829, 6.052], [7.736, 5.634, 0.346], [6.242, 0.383, 8.518], [2.054, 9.459, 4.614], [3.711, 7.403, 2.256], [5.439, 3.315, 6.524], [9.349, 10.621, 7.413]]}}, "run_times": ["melt and quench on the learned potential PET-MAD-S 1.6 (with VASP's single points, to correct its pressure), 6 runs (96 to 103 atoms): 6,580 to 8,562 s each on 4 vCPUs (AMD EPYC).", "r²SCAN+rVV10 relaxation in VASP, 6 runs (96 to 103 atoms): 388 to 3,729 s each on 16 vCPUs (AMD EPYC).", "r²SCAN response to a field in VASP, 4 runs (96 to 103 atoms): 1,210 to 3,221 s each on 16 vCPUs (AMD EPYC, Intel Xeon).", "r²SCAN+rVV10 force constants in VASP, 4 runs (96 to 103 atoms): 688 to 933 s each on 16 vCPUs (AMD EPYC).", "r²SCAN+rVV10 elastic constants in VASP, 6 runs (96 to 103 atoms): 929 to 3,180 s each on 16 vCPUs (AMD EPYC, Intel Xeon).", "HSE06 levels in VASP, 4 runs (96 to 103 atoms): 144 to 399 s each on 16 vCPUs (AMD EPYC).", "r²SCAN optical spectrum in VASP, 4 runs (96 to 103 atoms): 601 to 927 s each on 16 vCPUs (AMD EPYC, Intel Xeon).", "r²SCAN response to a field in VASP (again, by damped steps, as the Born charges had missed their sum rule) (100 atoms): 3,495 s on 16 vCPUs (AMD EPYC)."]}